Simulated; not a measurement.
{"formula": "Rb4MgH6", "space_group": "P4/mnc", "property": "refractive index and optical absorption", "method": {"name": "r²SCAN by independent particles, moved to HSE06's gap, without excitons, local fields, phonons or spin–orbit coupling", "program": "dft", "known_error": "In our tests on 54 crystals with direct gaps over 1.2 eV, it missed the refractive index measured below the gap by 3% on average, while Abbe numbers were about a quarter too high, and absorption near the edge was often only half the measured."}, "notes": ["The onsets share the error of HSE06's gap. In our tests on 150 semiconductors to which it gave 1 to 4 eV, HSE06 missed the measured gap by 0.3 eV on average, and was up to about 1 eV too narrow in ionic ones.", "The remaining notes are on the crystal's structure and ground state.", "The gap in r²SCAN is typically 20 to 30% too narrow, by our tests."], "values": {"refractive_index_at_long_wavelengths": 1.64, "electronic_permittivity": 2.67, "refractive_index_at_589_nm": 1.68, "refractive_index_at_589_nm_by_polarisation": {"across c": 1.69, "along c": 1.67}, "birefringence_at_long_wavelengths": 0.012, "birefringence_at_589_nm": 0.012, "abbe_number": 18, "onset_of_direct_absorption_at_1_per_μm_eV": 3.7, "onset_above_band_gap_eV": 0.59, "onset_of_direct_absorption_at_10_per_μm_eV": 4.61, "direct_absorption_at_589_nm_per_μm": 0, "efficiency_of_an_ideal_solar_cell_0.5_μm_thick_by_direct_absorption_percent": 0.7}, "structure": {"cell": {"a": 7.756, "c": 8.21}, "sites": [["Rb", "8g", 0.1703, 0.6703, 0.25], ["Mg", "2a", 0, 0, 0], ["H", "4e", 0, 0, 0.2383], ["H", "8h", 0.0839, 0.2593, 0]], "relaxed_in": "r²SCAN", "starting_structure": "a calculated one from the Alexandria database"}, "ground_state": {"method": "r²SCAN", "program": "dft", "energy_above_hull_meV_per_atom": 53, "magnetic_order": "none"}, "notes_on_the_results": {"notes": ["Every transition is moved up by 0.54 eV, which makes the least direct gap 3.18 eV, as in HSE06. The band gap in HSE06 is 3.11 eV, and without phonons nothing is absorbed between the two.", "The transition across r²SCAN's least direct gap, at Γ, is forbidden or nearly so: its Kane energy 2|p|²/m is under 0.01 eV. The first transition at that point whose mean Kane energy is 1 eV or more lies 0.56 eV higher.", "Direct absorption that is under 1 per μm, but can still matter in a thick piece, begins at the least direct gap of 3.18 eV.", "The polarisations' onsets lie close together: their spread, from where one reaches 1 per μm to where all do, is 0.03 eV.", "Up to 10 eV, the mean ε₂, smoothed by 0.1 eV, has peaks of 3.1 at 5.3 eV, 3.4 at 6.0 eV and 2.7 at 8.0 eV.", "Sunlight (AM1.5G) offers 1.3 mA/cm² above the band gap of 3.11 eV, of which a film 500 nm thick on a mirror, with no reflection at its front, absorbs 0.3 by direct transitions. With only the radiative loss of a perfect absorber with that gap, a film's efficiency would be 0.7%."]}, "run_times": {"this_property": ["HSE06 single point with band energies (22 atoms, 3×3×3 k-mesh, bands at 6 k-points): 26 s on 16 vCPUs (Intel Xeon).", "r²SCAN single point with independent-particle optics (22 atoms, 36 k-points, 18-point k-mesh for the optics, 144 bands, k·p interpolation between the k-points): 84 s on 4 vCPUs (Intel Xeon).", "r²SCAN single point with independent-particle optics (22 atoms, 36 k-points, 1 k-point for the optics, 42 empty bands): 32 s on 4 vCPUs (Intel Xeon).", "Together these used 15 vCPU-minutes."]}}